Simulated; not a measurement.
{"formula": "Hf2RuSi2", "space_group": "C2/m", "property": "Mössbauer parameters", "of": {"nucleus": "99Ru"}, "method": {"name": "r²SCAN", "program": "dft", "known_error": "In our tests its isomer shifts missed 11 measured ones by 0.06 mm/s on average, of a range of 1.9."}, "notes": ["The parameters are for atoms at rest. Velocities are for the γ ray of 89.4 keV. The coupling is eQVzz, for the excited level's tabulated quadrupole moment Q of +231 mb (Stone, IAEA, INDC(NDS)-0833, 2021).", "The isomer shift is against Ru metal, from the density at the nucleus by a straight line that is fitted to the measured shifts of 11 sites. Four of those are complex ions, which we calculated in salts of our own choice. We haven't compared this nucleus's calculated couplings with measured ones.", "Spin–orbit coupling is left out, which can move the gradients at and beside Hf. In our tests it moved some heavy elements' by next to nothing, and Bi's in Bi₂Se₃ by over half."], "caution": "The crystal's structure or ground state is in some doubt; see the notes after the results.", "structure": {"cell": {"a": 9.917, "b": 3.994, "c": 9.423, "beta": 118.28}, "sites": [["Hf", "4i", 0.0059, 0, 0.1801], ["Hf", "4i", 0.1849, 0, 0.5987], ["Ru", "4i", 0.2757, 0, 0.1272], ["Si", "4i", 0.3597, 0, 0.9272], ["Si", "4i", 0.482, 0, 0.621]], "relaxed_in": "r²SCAN", "starting_structure": "a calculated one from the Alexandria database"}, "values": {"sites": {"Ru": {"isomer_shift_mm_per_s": -0.2, "quadrupole_coupling_mm_per_s": 0.35, "Vzz_1e21_V_per_m2": 4.56, "asymmetry": 0.1, "Vzz_axis": "at 85° to its shortest bond (to Si)"}}}, "ground_state": {"method": "r²SCAN", "program": "dft", "energy_above_hull_meV_per_atom": 30, "magnetic_order": "none"}, "notes_on_the_results": {"notes": ["By Löwdin's projections, Ru's d orbitals hold 7.51 electrons, and dxy + dx²−y² − (dxz + dyz)/2 − dz² is +0.09, with z along the axis of Vzz. These counts move charge from anions to cations, so they compare only between sites with like neighbours, and to about 0.03 electron. A positive imbalance makes Vzz more positive, but uneven p orbitals, which aren't counted, often outweigh it.", "The remaining notes are on the crystal's structure and ground state.", "Another structure of this formula, one from OQMD in space group P4/mbm, lies 15 meV per atom below the crystal."]}, "run_times": {"this_property": ["r²SCAN single point with electric field gradients, 2 runs (10 atoms): 36 s (1,200 k-points) and 55 s (2,688 k-points) on 16 vCPUs (Intel Xeon).", "r²SCAN single point (10 atoms, 540 k-points): 13 s on 16 vCPUs (AMD EPYC).", "Together these used 28 vCPU-minutes."]}}